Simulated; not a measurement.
{"formula": "YHfGa6", "space_group": "P4/mmm", "property": "optical response and colour of a metal", "method": {"name": "r²SCAN", "program": "dft", "known_error": "In our tests on 21 metals, its reflectance near 633 nm missed the measured one by 4 percentage points in the median, but by 19 to 28 in copper, TiN and AuAl₂, and in an earlier test by 38 in VN."}, "notes": ["The spectrum is that of independent particles, without local fields or spin–orbit coupling. The free electrons' damping isn't calculated, but taken as 0.1 eV. The transitions between bands are smeared by 0.1 eV, and their lifetimes, which would smooth peaks and dips, are left out.", "A reflectance is a flat surface's at normal incidence, and the colour is that of its mirror reflection in daylight. They and ε are means over polarisations. The film is free-standing and has that mean ε, and the sunlight is AM1.5G. The sphere is far smaller than the wavelength, and a value for a range is a mean over photon energy.", "The lowest plasmon is taken as the first energy at which ε₁ rises through zero with an ε₂ under 2, or under 5 if that zero is sharp. The strongest peak of energy loss can lie far higher. Over 8 eV ε₁ often grazes zero, so the plasmon can be many eV wide, and another zero could have counted. Its energy hasn't been tested against measurement."], "values": {"unscreened_plasma_energy_of_free_electrons_eV": 5.96, "polarisation_of_plasmon_and_onset": "none, as they are those of the mean ε", "lowest_plasmon_eV": 14.48, "interband_onset_eV": null, "reflectance_percent": {"450 nm": 67, "550 nm": 63, "633 nm": 64, "650 nm": 64}, "permittivity_at_633_nm": {"ε1": -6.6, "ε2": 30}, "interband_ε2": {"0.5 eV": 142, "0.75 eV": 63, "1 eV": 32, "1.25 eV": 21, "1.5 eV": 20, "2 eV": 29, "3 eV": 16, "5 eV": 8.2}, "plasmonic_quality_−ε1/ε2_at_633_nm": 0.22, "colour_CIELAB": {"L*": 84, "a*": 1, "b*": -2, "C*": 3}, "sunlight_absorbed_by_an_opaque_piece_percent": 29, "daylight_through_a_10_nm_film_percent": 15, "width_of_hyperbolic_range_eV": 0.0, "absorption_of_a_small_sphere_in_water_um2_per_um3": {"400 to 700 nm": 10, "700 to 1350 nm": 4.3}, "mean_interband_ε2_from_800_to_2500_nm": 46}, "structure": {"cell": {"a": 4.154, "c": 8.299}, "sites": [["Y", "1a", 0, 0, 0], ["Hf", "1b", 0, 0, 0.5], ["Ga", "1c", 0.5, 0.5, 0], ["Ga", "1d", 0.5, 0.5, 0.5], ["Ga", "4i", 0, 0.5, 0.2592]], "relaxed_in": "r²SCAN", "starting_structure": "a calculated one from the Alexandria database"}, "ground_state": {"method": "r²SCAN", "program": "dft", "energy_above_hull_meV_per_atom": 41, "magnetic_order": "none"}, "notes_on_the_results": {"notes": ["The free electrons' plasma energy is 5.96 eV (5.9 across c and 6.0 along c). With the transitions between bands, the lowest plasmon lies at 14.48 eV, where the mean ε₁ rises through zero and ε₂, with the free electrons' part, is 0.24.", "Up to 8 eV, the mean ε₂ of the transitions between bands has a local peak of 30 at 1.9 eV. It is already over 1 at 0.3 eV, the lowest energy that is looked at, so no onset is given. A clear window, in which it stays under 1 just above the plasmon, is looked for only where the plasmon lies under 5 eV.", "Between 0.5 and 5 eV, a small sphere of it in water absorbs with its most prominent peak at 1.60 eV, where its cross-section for each volume is 7.8 μm² per μm³ and ε is −5.0 + 21i for the polarisation that absorbs most. By 5 eV that cross-section has risen further, to 65. The sphere's plasmon needs ε₁ near −3.5 and a small ε₂."]}, "run_times": {"this_property": ["r²SCAN single point with independent-particle optics (8 atoms, 432 k-points, 112 bands, k·p interpolation between the k-points): 77 s on 4 vCPUs (AMD EPYC)."]}}